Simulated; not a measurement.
{"film": "amorphous In–Ga–Zn oxide (In:Ga:Zn = 1:1:2)", "defect": "one added O", "series": "Added O atoms in amorphous In–Ga–Zn oxide (In:Ga:Zn = 1:1:2), from site to site", "method": "Plane-wave PAW DFT in our DFT code, at the one k-point (¼, ¼, ¼) and at the film's own fixed lattice. r²SCAN found the structures, with the middle of a smooth cutoff at 330 eV in the searches and then at 540 eV. HSE06, DD-PBE0 and HISS are single points at those structures, at 510 eV. DD-PBE0 has 1/ε∞ = 0.28 of exact exchange, by the film's calculated ε∞, and HISS is a double range-separated hybrid. An even number of electrons was relaxed without spin, and then tested for a lower magnetic state in r²SCAN, but in the hybrids only at a peroxide's saddles with a narrow gap. \"HSE06, relaxed\" is no single point, but has each structure converged again in HSE06. At each charge DFT relaxed starting structures about the site. Where a first round of those gave a form of the wanted sort, with an even number of electrons, a learned potential proposed more. The lowest form of that sort was taken, which needn't be the lowest in the cell. Where hops were searched, it then settled, step by step, into any lower minimum that it reaches with its charge kept, either over less than 0.2 eV or, if that minimum is no hop away, by a way no higher than its lowest hop. The film wasn't annealed about it. At −2 the added O is an oxide ion like the rest, and is taken to be the one that is left over when all O are matched to the perfect film's sites by the least movement. At 0 two O are bonded, as a peroxide. The first starts lay within about 3.5 Å of the chosen O, and were followed wherever they relaxed to. The charge −1, which has one hole within 4.2 Å of the added O, was searched from their forms. A single hole counts as trapped if two atoms have at least 0.45 of its spin in r²SCAN, by Hirshfeld's moments. r²SCAN tends to spread a hole, and to distort the film too little about it. It may find none where a hybrid would, and the hybrids' single points may bind one too weakly. That, or a missed form, would make the correlation energy U too low. So a hole was also relaxed in HSE06 directly, with the metals pushed back from one O near the defect, and the spin set there. It began from r²SCAN's lowest minimum, or from the form with no hole, and r²SCAN's starts may include its result. In \"HSE06, relaxed\", levels and comparisons between sites take the lower of the two forms, unless that hole went over 4.2 Å away. Where it's over 0.1 eV the lower, those comparisons leave out the other methods' values that involve this charge, as a film's means always do. They leave out those values in every method where HSE06's hole didn't stay at the defect, and r²SCAN's lies over 0.2 eV above one that spread or went elsewhere. A formation energy has the Fermi level at the same method's conduction edge, counts O from ½O₂ at rest, and has Kumagai and Oba's correction for a charge's images. A level (q/q′) is the Fermi level at which those charges' lowest forms tie. Unless they say otherwise, levels are counted from the same method's conduction edge in the perfect cell, with its atoms at rest, so a positive one is in the band. The valence edge is that cell's highest filled level, and a level under it means that the holes would rather be in the band. Two charges' forms may lie at different places, and what is calculated from both then includes the energy of that move. The edges are from a 2×2×2 mesh through Γ. Electrons that spread over more than a quarter of the atoms are the band's, and give no value. Atoms' charges and spins, lengths and harmonic wavenumbers are r²SCAN's, the last with all but the defect's own atoms held. A free energy adds the ideal gases, those atoms' modes and an O₂'s spin states, less the chosen O's three modes for each O of the film that those atoms include or replace, and no other change in the film's vibrations or edges. To see whether the glass itself had relaxed, each of r²SCAN's forms was undone and relaxed, which can miss a gain. A form one hop away wasn't, and may include one. It's the end of a hop that was recorded, and others may end lower. In, Ga and Zn count as bonded to O, F or N within 2.65, 2.35 and 2.5 Å, and to Cl within 0.35 more. Two anions are bonded within 2.1 Å, or 2.3 with Cl. A metal's count of O leaves out an added O₂. Its bond to O is broken or made if it passes that length by 0.15 Å on both sides. Coordinates are in Å from the middle of the defect's anions, or from the O that has most of a lone hole, as are a form's distances to the chosen site and to other forms. The film's change leaves out any atom that is added or taken out, with its bonds.", "film's_making": "The film is modelled by 8 cubic, periodic and stoichiometric cells of 162 atoms, with no surface and no hydrogen of their own. A learned potential cooled each from a melt, at 30 K/ps from 1,900 to 700 K, at no pressure. Most compositions were cooled more slowly, but those like this one then tend to crystallise. r²SCAN relaxed the cells to zero pressure, though a cube keeps a shear stress of about 1 GPa, and aged them: it put a vacancy (neutral, and +2) or a proton at each O, or a hydride beside each metal atom, relaxed, undid that and relaxed again, and kept any form that was over 0.04 eV lower with no O–O or metal–metal bond. A wider search can still find lower ones. A sputtered or ALD film isn't made so, and its structure may differ.", "known_errors": "At 30 sites of ten such defects in three compositions, r²SCAN's search was repeated with up to twice the starts and other random shakes. Of their 55 forms, 51 kept their energy within 0.05 eV. The other four differed by 0.3 to 0.5 eV (20 to 35% of r²SCAN's mean gap), two each way, so a search can miss a lower form. In cells four times as large, relaxed again in r²SCAN at the lower cutoff and with no new search, 55 formation energies moved by 0.13 eV, and 39 levels by 0.12 (root mean squares; both about 9% of that gap). Those of charged added O, of two holes and of two trapped electrons moved by up to 0.5. At the same structures, 16 r²SCAN levels differed in VASP by 0.04 eV, and 47 formation energies by 0.08 (root mean squares; 3 and 6% of that gap). From each method's conduction edge, 27 two-electron levels of added O, and of N, F or Cl in an O's place, lay on average 0.60 eV higher in r²SCAN than in the RPA with G₀W₀'s edge, and 0.42 higher in HSE06 (20 and 14% of G₀W₀'s gap). DD-PBE0's and HISS's differed from the RPA's by 2 and 4% of it (root mean squares).", "lab_check": "No energy or level of this defect in an amorphous film was compared with a measurement, so those and their trends with composition are unchecked. We found no sound measured energy of a peroxide of In, Ga or Zn. In crystals, the enthalpies of making Li₂O₂, SrO₂ and BaO₂ from their metals' oxides and O₂ were compared with measured ones, at 298 K and with r²SCAN's harmonic modes. HSE06's were too high by 0.29 eV for each added O (a root mean square; 49% of their size), which misses our bar of 0.2 eV, DD-PBE0's by 49%, HISS's by 41% and r²SCAN's by 27%. HSE06's changes between metals were off by 17% of the measured changes, within our bar of 50%. HSE06's gap of amorphous InGaZnO₄ is 21% under measured ones, and DD-PBE0's and HISS's are 8 to 9% over.", "cell": {"atoms": "In18 Ga18 Zn36 O90", "side_Å": 12.83, "film's_density_g/cm³": 5.67}, "site": "cell 5, site 81, an O that was chosen at random, apart from its cell's others", "cell's_gap_eV": {"r²SCAN": 1.43, "HSE06": 2.56, "DD-PBE0": 3.55, "HISS": 3.47, "HSE06, relaxed": 2.6}, "calculated_static_permittivity_in_the_correction": 11.5, "charges": [{"charge": "0", "starting_structures": "42", "it_is": "a peroxide ion", "bonds": ["O–O at 1.475 Å"], "its_anions": [{"atom": "O", "its_metals_(and_how_many_O_each_has)": "Zn at 1.97 Å (4 O), In at 2.17 Å (5 O)", "Bader_charge_e": -0.68}, {"atom": "O", "its_metals_(and_how_many_O_each_has)": "Zn at 2.06 Å (5 O), Zn at 2.06 Å (4 O), Zn at 2.41 Å (5 O)", "Bader_charge_e": -0.72}], "from_the_chosen_site_Å": 3.48, "film's_change": {"furthest_move": "O by 0.85 Å", "move_over_0.5_Å": "2 O and 1 Zn", "bonds_broken": "2 Zn–O", "bonds_made": "1 Zn–O"}, "atoms_within_3.5_Å_xyz": "O -0.52 0.46 0.26; O 0.52 -0.46 -0.26; Zn -1.71 1.05 -1.20; Zn 1.85 0.76 -1.25; Zn 0.41 -2.46 0.21; In 0.28 1.79 1.77; Zn 0.14 -1.30 -2.48; O 2.01 2.01 0.56; O -1.65 -0.50 -2.49; O 0.89 0.22 2.97; O 1.25 -2.62 -1.55; O 1.09 0.30 -3.12; O -1.16 3.12 0.90", "its_own_atoms'_wavenumbers_cm⁻¹": [892, 505, 407, 308, 227, 199], "highest_filled_Kohn–Sham_level,_where_it's_over_the_valence_edge_and_lies_at_the_defect,_from_the_conduction_edge_eV": {"r²SCAN": -1.22, "HSE06": -2.38, "DD-PBE0": -3.38, "HSE06, relaxed": -2.33}, "formation_energy_eV": {"r²SCAN": 0.65, "HSE06": 0.84, "DD-PBE0": 0.84, "HISS": 0.84, "HSE06, relaxed": 0.82}, "to_add_for_a_free_energy_eV": {"against": "0.2 bar of O₂"}}, {"charge": "−1", "starting_structures": "11, of which 8 spread the hole over many atoms", "its_anions": [{"atom": "O", "its_metals_(and_how_many_O_each_has)": "Ga at 2.00 Å (6 O), Zn at 2.05 Å (5 O), In at 2.26 Å (6 O)", "Bader_charge_e": -1.08, "spin": 0.4}], "atoms_with_at_least_0.1_of_the_hole's_spin": [{"atom": "O", "its_metals_(and_how_many_O_each_has)": "Ga at 2.00 Å (6 O), Zn at 2.05 Å (5 O), In at 2.26 Å (6 O)", "Bader_charge_e": -1.08, "spin": 0.4, "is_the_defect's_own_atom": true}, {"atom": "O", "its_metals_(and_how_many_O_each_has)": "In at 2.10 Å (5 O), Zn at 2.16 Å (4 O), Zn at 2.18 Å (5 O), In at 2.30 Å (6 O)", "Bader_charge_e": -1.06, "spin": 0.39, "from_the_first_Å": 2.29, "is_the_defect's_own_atom": false}], "from_the_chosen_site_Å": 2.65, "film's_change": {"furthest_move": "O by 0.67 Å", "move_over_0.5_Å": "1 O", "bonds_broken": "1 Zn–O", "bonds_made": "1 Zn–O"}, "atoms_within_3.5_Å_xyz": "O 0.00 0.00 0.00; Ga -1.83 0.74 0.35; Zn -0.19 -1.70 1.12; In -0.49 0.00 -2.20; O 1.86 -1.15 0.66; O -1.18 1.92 -1.14; O -1.87 -0.67 1.72; O -2.35 -0.54 -1.29; In 2.09 0.67 1.67; Zn 0.69 2.49 -1.01; O 1.34 1.08 -2.27; O 1.30 2.50 0.81; In 2.52 -0.77 -1.51; O 0.87 -1.64 -2.54; O -1.53 2.07 1.93; O -0.56 -3.26 0.04", "formation_energy_eV": {"r²SCAN": 0.28, "HSE06": 0.54, "DD-PBE0": 0.13, "HISS": 0.22, "HSE06, relaxed": 0.49}, "of_which_the_images'_correction_in_r²SCAN_eV": 0.12, "the_hole_as_it_relaxed_in_HSE06_directly,_with_that_method's_lengths_and_spins": {"its_anions": [{"atom": "O", "its_metals_(and_how_many_O_each_has)": "Zn at 2.01 Å (5 O), Ga at 2.05 Å (6 O), In at 2.24 Å (6 O)", "spin": 0.44}], "atoms_with_at_least_0.1_of_the_hole's_spin": [{"atom": "O", "its_metals_(and_how_many_O_each_has)": "Zn at 2.01 Å (5 O), Ga at 2.05 Å (6 O), In at 2.24 Å (6 O)", "spin": 0.44, "is_the_defect's_own_atom": true}, {"atom": "O", "its_metals_(and_how_many_O_each_has)": "In at 2.08 Å (5 O), Zn at 2.18 Å (4 O), In at 2.25 Å (5 O), Zn at 2.31 Å (5 O)", "spin": 0.44, "from_the_first_Å": 2.2, "is_the_defect's_own_atom": false}], "from_the_chosen_site_Å": 2.6, "from_the_other_charges'_forms_Å": {"0": 5.8, "−2": 0.4}, "film's_change": {"furthest_move": "O by 0.63 Å", "move_over_0.5_Å": "1 O", "bonds_broken": "1 Zn–O", "bonds_made": "1 Zn–O"}, "formation_energy_eV": {"HSE06, relaxed": 0.49}}}, {"charge": "−2", "starting_structures": "39", "it_is": "an oxide ion", "its_anions": [{"atom": "O", "its_metals_(and_how_many_O_each_has)": "Ga at 1.82 Å (5 O), Zn at 2.12 Å (5 O), In at 2.17 Å (6 O)", "Bader_charge_e": -1.3}], "from_the_chosen_site_Å": 2.49, "film's_change": {"furthest_move": "O by 1.06 Å", "move_over_0.5_Å": "2 O and 1 Zn", "bonds_broken": "1 Ga–O and 1 Zn–O", "bonds_made": "1 Zn–O"}, "atoms_within_3.5_Å_xyz": "O 0.00 0.00 0.00; Ga -1.73 0.31 0.47; Zn 0.14 -1.82 1.07; In -0.25 -0.19 -2.14; O 2.14 -1.33 0.68; Zn 0.82 2.27 -1.08; O -2.18 -0.77 -1.29; O -1.64 -0.98 1.86; O 1.41 2.33 0.75; In 2.25 0.50 1.64; O 1.65 0.83 -2.20; O -0.93 1.94 -2.01; O -1.37 1.85 2.03; In 2.77 -1.00 -1.40; O 1.13 -1.84 -2.50; Ga 0.33 2.57 2.19; O -0.31 -3.40 0.03; O -3.14 1.45 0.13", "its_own_atoms'_wavenumbers_cm⁻¹": [615, 434, 318], "formation_energy_eV": {"r²SCAN": -0.58, "HSE06": -0.78, "DD-PBE0": -1.64, "HISS": -1.67, "HSE06, relaxed": -0.82}, "of_which_the_images'_correction_in_r²SCAN_eV": 0.47, "to_add_for_a_free_energy_eV": {"against": "0.2 bar of O₂", "100 °C": 0.39}}], "between_the_charges'_forms_in_r²SCAN_Å": {"0 and −1": 5.8, "0 and −2": 5.6, "−1 and −2": 0.3}, "levels_from_the_conduction_edge_eV": {"(0/−2)": {"r²SCAN": -0.61, "HSE06": -0.81, "DD-PBE0": -1.24, "HISS": -1.25, "HSE06, relaxed": -0.82}, "(0/−1)": {"r²SCAN": -0.38, "HSE06": -0.3, "DD-PBE0": -0.71, "HISS": -0.61, "HSE06, relaxed": -0.33}, "(−1/−2)": {"r²SCAN": -0.85, "HSE06": -1.32, "DD-PBE0": -1.77, "HISS": -1.89, "HSE06, relaxed": -1.32}}, "those_levels_over_the_valence_edge_eV": {"(0/−2)": {"r²SCAN": 0.81, "HSE06": 1.75, "DD-PBE0": 2.31, "HISS": 2.22, "HSE06, relaxed": 1.77}, "(0/−1)": {"r²SCAN": 1.05, "HSE06": 2.26, "DD-PBE0": 2.84, "HISS": 2.86, "HSE06, relaxed": 2.27}, "(−1/−2)": {"r²SCAN": 0.57, "HSE06": 1.25, "DD-PBE0": 1.77, "HISS": 1.58, "HSE06, relaxed": 1.28}}, "correlation_energy_U,_the_second_electron's_level_less_the_first's_eV": {"r²SCAN": -0.48, "HSE06": -1.02, "DD-PBE0": -1.07, "HISS": -1.28, "HSE06, relaxed": -0.98}, "stablest_of_these_charges_at_the_conduction_edge,_before_any_hop": {"r²SCAN": "−2", "HSE06": "−2", "DD-PBE0": "−2", "HISS": "−2", "HSE06, relaxed": "−2"}, "those_methods_agree_on_it": true, "notes": ["At charge 0, this is the form into which it settled while its hops were searched, 0.07 eV under the first search's lowest in r²SCAN."], "note_on_the_runs": "A run of rough relaxations has up to four, with the time of all and the steps of the longest.", "run_times": ["rough r²SCAN relaxations of a search, in our DFT code, 38 runs (162 to 163 atoms): 174 to 2,323 s each on 4 vCPUs (AMD EPYC, Intel Xeon).", "relaxations with a learned potential, and not DFT, 2 runs (163 atoms): 4 to 7 s each on one shared H100.", "r²SCAN relaxation and single point, in our DFT code, 8 runs (162 to 163 atoms): 167 to 969 s each on 8 vCPUs (AMD EPYC, Intel Xeon).", "single points in HSE06, DD-PBE0, HISS, with the search for lower states, in our DFT code, 4 runs (163 atoms): 39 to 139 s each on one H100.", "HSE06 relaxation and single point, in our DFT code, 6 runs (163 atoms): 21 to 101 s each on one H100.", "r²SCAN force constants by finite differences, in our DFT code, 4 runs (162 to 163 atoms): 296 to 741 s each on 8 vCPUs (Intel Xeon).", "rough r²SCAN relaxations of a search, in our DFT code, 2 runs (162 to 163 atoms): 54 to 112 s each on 8 vCPUs (AMD EPYC, Intel Xeon).", "single points in HSE06, DD-PBE0, HISS, with the search for lower states, in our DFT code, 2 runs (163 atoms): 892 to 11,656 s each on 16 vCPUs (AMD EPYC, Intel Xeon).", "HSE06 relaxation and single point, in our DFT code (163 atoms): 4,737 s on 16 vCPUs (Intel Xeon).", "the molecule O₂ in each method, in our DFT code (2 atoms): 54 s on one H200.", "single points in HSE06, DD-PBE0, HISS, with the search for lower states, in our DFT code (162 atoms): 36 s on one H200.", "HSE06 relaxation and single point, in our DFT code (162 atoms): 22 s on one H200.", "single points in r²SCAN, HSE06, DD-PBE0, HISS, with the search for lower states, in our DFT code (162 atoms): 134 s on one H200.", "single points in HSE06, with the search for lower states, in our DFT code (162 atoms): 33 s on one H200."]}